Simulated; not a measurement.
{"formula": "KLi2PaBr8", "space_group": "C2/m", "property": "band gap", "method": {"name": "HSE06, without phonons or spin–orbit coupling, but for the values that name the coupling", "program": "dft", "known_error": "In our three tests on gaps that end in an empty f level, HSE06 without spin–orbit coupling lay 0 to 1.1 eV above the measured optical gap."}, "notes": ["The change that spin–orbit coupling makes to the gap is from HSE06 made self-consistent with it.", "Coordinates of k are in the reciprocal axes of the conventional cell.", "The remaining notes are on the crystal's structure and ground state.", "Few compounds of Pa have been made, so a missing competing phase is likelier than usual."], "caution": "The crystal's structure or ground state is in some doubt; see the notes after the results.", "values": {"band_gap_eV": 2.6, "gap_type": "direct", "valence_top_at": "zone-boundary point k = (1, 0, 0)", "conduction_bottom_at": "zone-boundary point k = (1, 0, 0)", "least_direct_gap_eV": 2.6, "band_gap_with_spin_orbit_eV": 2.39, "gap_type_with_spin_orbit": "indirect, but nearly direct", "least_direct_gap_with_spin_orbit_eV": 2.42}, "structure": {"cell": {"a": 10.02, "b": 8.528, "c": 9.407, "beta": 95.13}, "sites": [["K", "2a", 0, 0, 0], ["Li", "4i", 0.497, 0, 0.8369], ["Pa", "2c", 0, 0, 0.5], ["Br", "4i", 0.2657, 0, 0.4996], ["Br", "4i", 0.3114, 0, -0.0156], ["Br", "8j", 0.0181, 0.2236, 0.7083]], "relaxed_in": "r²SCAN+rVV10", "starting_structure": "a calculated one from the Alexandria database"}, "ground_state": {"method": "r²SCAN+rVV10", "program": "dft", "energy_above_hull_meV_per_atom": 75, "band_gap_eV": 1.4, "band_gap_with_spin_orbit_eV": 1.24, "magnetic_order": "none"}, "notes_on_the_results": {"notes": ["The conduction bands are as low at the zone-boundary point k = (1, 0, −0.5), to within 0.01 eV.", "The remaining notes are on the crystal's structure and ground state.", "The crystal's relaxation moved far from the starting structure.", "The crystal's strongest bonds, judged by their lengths, formed layers before its relaxation, and now form a three-dimensional network."]}, "run_times": {"this_property": ["HSE06 single point with band energies, 2 runs (12 atoms): 41 s (12 k-points, bands at 1 k-point) and 3.6 min (45 k-points, bands at 5 k-points) on 16 vCPUs (Intel Xeon).", "HSE06+SOC single point with band energies (12 atoms, 12 k-points, bands at 1 k-point): 4.9 min on 16 vCPUs (Intel Xeon).", "Together these used 2.5 vCPU-hours."]}}